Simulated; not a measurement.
{"formula": "Na4Ag3BaF12", "space_group": "Im-3", "property": "band gap", "method": {"name": "HSE06, without phonons or spin–orbit coupling", "program": "dft", "known_error": "We have no test on such magnets, and in our tests on 44 magnetic insulators of 3d metals HSE06 missed the measured gap by 0.7 eV on average."}, "notes": ["The least direct gap is taken within one spin.", "The remaining notes are on the crystal's structure and ground state.", "r²SCAN can choose the wrong magnetic order, or give one to a crystal that really has none."], "caution": "The crystal's structure or ground state is in some doubt; see the notes after the results.", "values": {"band_gap_eV": 3.11, "gap_type": "between opposite spins", "valence_top_at": "N", "conduction_bottom_at": "N", "least_direct_gap_eV": 3.97, "least_direct_gap_at": "Γ", "sizes_of_the_largest_moments_within_atomic_spheres_μB": {"Ag": 0.6}}, "structure": {"cell": {"a": 8.236}, "sites": [["Na", "8c", 0.25, 0.25, 0.25], ["Ag", "6b", 0, 0.5, 0.5], ["Ba", "2a", 0, 0, 0], ["F", "24g", 0, 0.1655, 0.3071]], "relaxed_in": "r²SCAN", "starting_structure": "a calculated one from the Alexandria database"}, "ground_state": {"method": "r²SCAN", "program": "dft", "energy_above_hull_meV_per_atom": 0, "band_gap_eV": 1.38, "magnetic_order": "ferromagnetic", "kind_of_order_is_decided_in_this_method": false}, "notes_on_the_results": {"notes": ["The valence top is in the majority spin, and the conduction bottom in the other.", "The remaining notes are on the crystal's structure and ground state.", "The magnetic order is undecided, since the lowest states are too close to rank with confidence."]}, "run_times": {"this_property": ["HSE06 single point with band energies (20 atoms, 3×3×3 k-mesh, bands at 4 k-points, spin-polarised): 40 s on 16 vCPUs (Intel Xeon)."]}}